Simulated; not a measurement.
{"formula": "YSiTe3", "space_group": "P-31m", "property": "quasiparticle band gap", "method": {"name": "G₀W₀ from r²SCAN, without phonons or spin–orbit coupling, but for the values that name the coupling", "program": "dft", "known_error": "In our tests on 16 semiconductors with heavy atoms, none an oxide, G₀W₀ from r²SCAN missed the measured band gap by 0.2 eV on average without spin–orbit coupling, and by 0.13 with it."}, "notes": ["For the gap with spin–orbit coupling, each band edge is moved as the coupling moves it in r²SCAN.", "The DFT code gives the quasiparticle levels, and our own scripts extrapolate them in plane waves and k-points and interpolate them onto a denser mesh of k-points.", "Coordinates of k are in the reciprocal axes of the conventional cell."], "caution": "Some of these results are doubtful; see the notes after them.", "values": {"band_gap_eV": 1.89, "gap_type": "indirect", "valence_top_at": "Γ", "conduction_bottom_at": "near k = (0.67, −0.33, 0.07)", "least_direct_gap_eV": 2.09, "least_direct_gap_at": "near k = (0.67, −0.33, 0.23)", "numerical_error_eV": 0.07, "quasiparticle_weight_at_valence_top": 0.77, "quasiparticle_weight_at_conduction_bottom": 0.78, "gap_between_the_same_states_in_r²SCAN_eV": 1.15, "gap_between_the_same_states_with_bare_exchange_eV": 6.6, "band_gap_with_spin_orbit_eV": 1.65, "least_direct_gap_with_spin_orbit_eV": 1.93}, "structure": {"cell": {"a": 7.253, "c": 7.291}, "sites": [["Y", "2c", "1/3", "2/3", 0], ["Si", "2e", 0, 0, 0.1581], ["Te", "6k", 0.3307, 0, 0.2649]], "relaxed_in": "r²SCAN+rVV10", "starting_structure": "a guess, made by putting other elements into another crystal's structure, and relaxing or resizing it with learned potentials"}, "ground_state": {"method": "r²SCAN+rVV10", "program": "dft", "energy_above_hull_meV_per_atom": 7, "band_gap_eV": 1.12, "band_gap_with_spin_orbit_eV": 0.87, "magnetic_order": "none"}, "notes_on_the_results": {"notes": ["Those differ slightly, which adds to the error of any difference between the runs, and can by itself fail a check.", "G₀W₀ starts from r²SCAN without rVV10, whose gap on this structure is 1.14 eV.", "On 64 k-points, with the screening and the empty bands cut off at 100 eV, G₀W₀'s gap is an unconverged 1.79 eV. Extrapolating the mesh, from 24 and 64 points, changes that by 0.00 eV. Extrapolating the basis, by runs with harder PAW files and cutoffs of up to 260 eV on a coarser mesh, and by a remainder that is fitted to higher cutoffs in small cells, changes it by +0.10 eV. An edge lies between the mesh's points, where the correction is interpolated. The numerical error is about ±0.07 eV, mostly from the basis.", "The remaining notes are on the crystal's structure and ground state.", "The crystal lies 7 meV per atom above another structure of this formula, one from our own calculations in space group P-1."]}, "run_times": {"this_property": ["G₀W₀@r²SCAN quasiparticle energies with their ground state (10 atoms, 24 k-points, 817 bands, 100 eV screening cutoff): 17 s on 16 vCPUs (AMD EPYC).", "G₀W₀@r²SCAN quasiparticle energies with their ground state (10 atoms, 4×4×4 k-mesh, 817 bands, 100 eV screening cutoff): 24 s on 60 vCPUs (Intel Xeon).", "G₀W₀@r²SCAN quasiparticle energies with their ground state (10 atoms, 3 k-points, 817 bands, 100 eV screening cutoff): 14 s on 4 vCPUs (AMD EPYC).", "G₀W₀@r²SCAN quasiparticle energies with their ground state, 2 runs (10 atoms, 3 k-points): 1.8 min (875 bands, 105 eV screening cutoff) and 8.2 min (1,662 bands, 165 eV screening cutoff) on 4 vCPUs (AMD EPYC).", "G₀W₀@r²SCAN quasiparticle energies with their ground state (10 atoms, 3 k-points, 3,226 bands, 260 eV screening cutoff): 9.6 min on 16 vCPUs (AMD EPYC).", "r²SCAN+rVV10 single point with band energies, 2 runs (10 atoms, 4×4×4 k-mesh): 9 s (bands at 4 k-points) and 9 s (bands at 3 k-points) on 4 vCPUs (AMD EPYC).", "r²SCAN single point, 2 runs (10 atoms): 10 s (4×4×4 k-mesh) and 14 s (5×5×5 k-mesh) on 4 vCPUs (AMD EPYC).", "r²SCAN single point with band energies, 3 runs (10 atoms, 4×4×4 k-mesh): from 10 s (bands at 14 k-points) to 15 s (bands at 34 k-points) on 4 vCPUs (AMD EPYC), summing to 37 s.", "r²SCAN+SOC single point with band energies (10 atoms, 4×4×4 k-mesh, with a search for the band edges over many further k-points): 12 s on 16 vCPUs (AMD EPYC).", "r²SCAN single point with band energies (10 atoms, 4×4×4 k-mesh, bands at 3 k-points): 8 s on 4 vCPUs (AMD EPYC).", "Together these used 3.9 vCPU-hours."]}}